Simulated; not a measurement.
{"formula": "Ca2ScF7", "space_group": "P2_1/c", "property": "relaxed structure and formation energy", "method": {"name": "r²SCAN", "program": "dft", "known_error": "On oxides and halides in our tests, it missed measured formation enthalpies by 0.07 eV per atom and volumes by 1% on average. Its competing phases and elements may have used any of our builds. Put on one zero, their energies agreed within 0.13 meV per atom in nine of ten, but about one magnetic run in fifty ended in another state."}, "notes": ["A learned potential took the relaxation's first steps, and DFT finished it. No distortion of lower symmetry was looked for, except any that an order of spins or orbitals brings, so the crystal may be unstable against one.", "The hull is built from a list of measured and predicted phases of these elements, in the same method. Most of those were relaxed by a learned potential and then loosely by DFT, which in a few left the potential's cell as it was.", "In our tests the cohesive energies of 22 transition metals missed by 0.4 eV per atom on average, and a compound carries its elements' errors in proportion.", "A label such as Ca1 counts that element's sites, in the structure's order.", "The formation energy is relative to fcc Ca, hcp Sc (ferromagnetic in r²SCAN, unlike the real metal; the moments lower that metal by about 40 meV per Sc atom) and F₂ molecules.", "Our list of phases has no other structure of this formula, so none was compared.", "The gap of a halide in r²SCAN is typically 25 to 35% too narrow, by our tests."], "structure": {"cell": {"a": 5.235, "b": 11.656, "c": 7.903, "beta": 90.52}, "sites": [["Ca", "4e", 0.2306, 0.0623, 0.324], ["Ca", "4e", 0.2319, 0.721, 0.4458], ["Sc", "4e", 0.2785, 0.1267, 0.7852], ["F", "4e", 0.0043, 0.2425, 0.307], ["F", "4e", 0.0076, 0.1042, 0.5838], ["F", "4e", 0.1891, 0.5413, 0.2953], ["F", "4e", 0.2088, 0.1429, 0.0365], ["F", "4e", 0.363, 0.5741, 0.6276], ["F", "4e", 0.4958, 0.2241, 0.2927], ["F", "4e", 0.4942, 0.1039, 0.5695]], "relaxed_in": "r²SCAN", "before_relaxation": {"source": "a guess, made by putting other elements into another crystal's structure, and relaxing or resizing it with learned potentials", "space_group": "P2_1/c", "cell": {"a": 5.256, "b": 11.649, "c": 7.885, "beta": 90.36}, "sites": [["Ca", "4e", 0.23, 0.0625, 0.3233], ["Ca", "4e", 0.2318, 0.7214, 0.445], ["Sc", "4e", 0.2782, 0.1262, 0.7852], ["F", "4e", 0.004, 0.2424, 0.3071], ["F", "4e", 0.0077, 0.1037, 0.5843], ["F", "4e", 0.1916, 0.5421, 0.2931], ["F", "4e", 0.2034, 0.1416, 0.0363], ["F", "4e", 0.3647, 0.5746, 0.6269], ["F", "4e", 0.4934, 0.2239, 0.2918], ["F", "4e", 0.4941, 0.104, 0.5688]]}}, "values": {"formation_energy_eV_per_atom": -4.243, "energy_above_hull_meV_per_atom": 7, "cohesive_energy_eV_per_atom": 5.68, "band_gap_eV": 7.2, "gap_is_direct": false, "least_direct_gap_eV": 7.24, "density_g_per_cm3": 3.56, "volume_Å3_per_atom": 12.05, "magnetic_order": "none", "dimensions_of_bonding": 3, "is_polar": false, "nearest_neighbours_Å": {"Sc–F": 2.02, "Ca–F": 2.33}, "neighbours": {"Ca1 and Ca2": "9 F at 2.33 to 2.58 Å [more F from 3.07 Å]", "Sc": "7 F at 2.02 to 2.14 Å", "F1, F2, F6 and F7": "1 Sc at 2.07 to 2.14 Å and 3 Ca at 2.35 to 2.58 Å", "F3, F4 and F5": "1 Sc at 2.02 to 2.09 Å and 2 Ca at 2.33 to 2.49 Å"}, "shortest_distances_of_other_pairs_Å": {"Ca–Sc": 3.49, "Ca–Ca": 3.71}, "lowest_mixture_of_other_formulas": [{"formula": "CaF2", "space_group": "Fm-3m", "share_of_atoms": 0.6, "formation_energy_eV_per_atom": -4.245, "structure_is_from": "the Materials Project"}, {"formula": "ScF3", "space_group": "Pm-3m", "share_of_atoms": 0.4, "formation_energy_eV_per_atom": -4.256, "structure_is_from": "the Materials Project"}], "energy_above_that_mixture_meV_per_atom": 7}, "notes_on_the_results": {"notes": ["Through its 9 F, each Ca shares a face with 1 Ca, edges with 5 Ca and 4 Sc, and corners with 2 Ca and 1 Sc. Through its 7 F, Sc shares edges with 8 Ca, and corners with 2 Ca.", "The relaxed crystal is itself among the listed phases, one built by analogy with a form of Sr₂ScF₇.", "No moments survive from a start with parallel spins.", "The band gap is indirect, from the zone-boundary point k = (0, 0.5, 0.5) to the zone-boundary point k = (0.5, 0, 0). The least direct gap lies at a point near k = (0.25, 0, −0.07). Here k is in the reciprocal axes of the conventional cell."]}, "run_times": {"relaxation_and_ground_state": ["The learned potential PET-MAD, first guess at the structure, which DFT may not use (40 atoms): 18 s on 4 vCPUs (AMD EPYC).", "r²SCAN single point, 2 runs (40 atoms): 16 s (24 k-points, spin-polarised) and 20 s (84 k-points) on 16 vCPUs (AMD EPYC).", "r²SCAN relaxation (40 atoms, 24 k-points, 4 steps): 15 s on 16 vCPUs (AMD EPYC).", "r²SCAN single point with band energies, 2 runs (40 atoms, 24 k-points): 22 s (bands at 43 k-points) and 27 s (bands at 80 k-points) on 16 vCPUs (AMD EPYC).", "Together these used 28 vCPU-minutes."]}}